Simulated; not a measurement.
{"formula": "Co2ZnGa", "space_group": "P4/mmm", "property": "relaxed structure and formation energy", "method": {"name": "r²SCAN", "program": "dft", "known_error": "On magnetic metals in our tests, it missed measured formation enthalpies by 0.08 eV per atom and volumes by 2% on average. Its competing phases and elements may have used any of our builds. Put on one zero, their energies agreed within 0.13 meV per atom in nine of ten, but about one magnetic run in fifty ended in another state."}, "notes": ["A learned potential took the relaxation's first steps, and DFT finished it. No distortion of lower symmetry was looked for, except any that an order of spins or orbitals brings, so the crystal may be unstable against one.", "The hull is built from a list of measured and predicted phases of these elements, in the same method. Most of those were relaxed by a learned potential and then loosely by DFT, which in a few left the potential's cell as it was.", "In our tests the cohesive energies of 22 transition metals missed by 0.4 eV per atom on average, and a compound carries its elements' errors in proportion.", "The states at the Fermi level are averaged over about 0.1 eV.", "The formation energy is relative to ferromagnetic fcc Co (lower in r²SCAN than its usual form), hcp Zn and α-Ga.", "r²SCAN puts the magnetic metals Cr, Fe and Co too low in energy beside many of their compounds, so one that has been made can seem unstable, most of all where that element is among its competing phases. In our tests, the formation energies of CoSb, Co₂P, Zr₂Co, HfCo₂, FeGe, FeSi and Cr₃Si lay about 0.1 to 0.2 eV per atom above measured ones, but those of Pt's alloys with Cr or Fe (CrPt₃, FePt, FePt₃ and Fe₃Pt) lay about as far below.", "r²SCAN can give a metal moments that are too large, or that the real one lacks, and can choose the wrong order."], "values": {"formation_energy_eV_per_atom": -0.066, "energy_above_hull_meV_per_atom": 57, "cohesive_energy_eV_per_atom": 3.51, "band_gap_eV": 0.0, "states_at_fermi_level_per_eV_per_atom": 0.53, "unenhanced_sommerfeld_coefficient_mJ_per_K2_per_mol_of_atoms": 1.25, "density_g_per_cm3": 8.93, "volume_Å3_per_atom": 11.76, "magnetic_order": "antiferromagnetic", "kind_of_order_is_decided_in_this_method": true, "net_moment_μB_per_formula_unit": 0.0, "dimensions_of_bonding": 3, "is_polar": false, "nearest_neighbours_Å": {"Co–Ga": 2.48, "Co–Zn": 2.48}, "neighbours": {"Co": "4 Zn at 2.48 Å, 4 Ga at 2.48 Å and 4 Co at 2.80 Å", "Zn": "8 Co at 2.48 Å and 4 Ga at 2.80 Å", "Ga": "8 Co at 2.48 Å and 4 Zn at 2.80 Å"}, "shortest_distances_of_other_pairs_Å": {"Zn–Zn": 2.99, "Ga–Ga": 2.99}, "lowest_mixture_of_other_formulas": [{"formula": "CoGa", "space_group": "Pm-3m", "share_of_atoms": 0.5, "formation_energy_eV_per_atom": -0.189, "structure_is_from": "the Materials Project"}, {"formula": "Co2Zn3", "space_group": "P4_132", "share_of_atoms": 0.417, "formation_energy_eV_per_atom": -0.069, "structure_is_from": "our own calculations"}, {"formula": "Co", "share_of_atoms": 0.083}], "energy_above_that_mixture_meV_per_atom": 57}, "structure": {"cell": {"a": 3.966, "c": 2.992}, "sites": [["Co", "2e", 0, 0.5, 0.5], ["Zn", "1a", 0, 0, 0], ["Ga", "1c", 0.5, 0.5, 0]], "relaxed_in": "r²SCAN", "before_relaxation": {"source": "a calculated one from the Open Quantum Materials Database", "space_group": "P4/mmm", "cell": {"a": 4.061, "c": 2.876}, "sites": [["Co", "2e", 0, 0.5, 0.5], ["Zn", "1a", 0, 0, 0], ["Ga", "1c", 0.5, 0.5, 0]]}}, "notes_on_the_results": {"notes": ["Another structure of this formula, one from the Materials Project in space group I4/mmm, lies 8 meV per atom below the crystal. That structure has a formation energy of −0.074 eV per atom and 11.7 Å³ per atom, and is listed with 4 atoms in its primitive cell. On its own mesh of k-points, that structure's gap is zero in r²SCAN."]}, "run_times": {"relaxation_and_ground_state": ["The learned potential PET-OMat, first guess at the structure, which DFT may not use (4 atoms): 11 s on 4 vCPUs (AMD EPYC).", "r²SCAN single point, 24 runs: from 5 s (4 atoms, 648 k-points, light settings) to 33 s (16 atoms, 180 k-points, spin-polarised, light settings) on 4 vCPUs (Intel Xeon), summing to 6.3 min.", "r²SCAN single point (8 atoms, 2,304 k-points, spin-polarised): 28 s on 16 vCPUs (Intel Xeon).", "r²SCAN relaxation (4 atoms, 784 k-points, spin-polarised, 4 steps): 16 s on 4 vCPUs (Intel Xeon).", "r²SCAN relaxation, 5 runs (spin-polarised): from 7 s (4 atoms, 784 k-points, 2 steps) to 36 s (4 atoms, 4,352 k-points, 7 steps) on 16 vCPUs (Intel Xeon), summing to 1.9 min.", "r²SCAN single point with band energies (4 atoms, 4,608 k-points, bands at 698 k-points, spin-polarised): 20 s on 16 vCPUs (Intel Xeon).", "Together these used 71 vCPU-minutes."]}}